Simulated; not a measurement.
{"material": "amorphous Si₀.₈Nd₀.₂O₁.₉ on GaN", "family": "amorphous insulators on GaN and silicon carbide", "design": {"channel": "GaN", "host": "Si", "guest": "Nd", "share": 0.2, "nitrogen": 0}, "what": "one cell of amorphous Si₀.₈Nd₀.₂O₁.₉", "formula": "Nd8O76Si32", "method": "Quenched from the melt with the learned potential PET-MAD, which also gave the vibrations, and relaxed with its cell in r²SCAN (our DFT code). The gap with vibrations is from one snapshot, so its difference from the gap at rest is noisy. A gap is at Γ. It passes over one filled level for every 20 anions, and up to as many empty ones that are spread over fewer than ten atoms. The optical permittivity is from r²SCAN in VASP.", "check_against_measurements": {"summary": "Barriers for holes were compared with 18 photoemission values from three groups, mostly of simple oxides on GaN. A change of insulator within one group's values was 0.63 eV off, against 1.03 eV for predicting no change, but among the metal oxides alone it was hardly better than predicting no change. Barriers for electrons failed the same check (1.6 eV off, no better than no change), and oxynitrides, the interface's own dipole and the other properties are unchecked.", "properties": {"barrier for holes": {"bar": "missed, with an error in a change of 0.63 eV, where 0.5 was allowed and predicting no change gives 1.03", "least_change_taken_as_resolved": "0.65 eV"}}, "failed": {"barrier for electrons": "an error in a change of 1.63 eV, against a bar of 0.50 and 1.60 for predicting no change"}}, "known_limit": "Against 12 measured cases on GaN and SiC, ten of this method's conduction edges were within about 0.8 eV, as often high as low. MgO's was about 3 eV too low, and that of an oxide of Al and Ti 1.5 eV too high. So a change in the barrier for electrons between insulators was no better than predicting none. Where our DFT code holds a lanthanide's 4f shell in the core, it uses pslibrary's PAW files with an added f projector. That projector was set by agreement with VASP, so a repeat in VASP isn't wholly independent.", "caveats": ["The learned potential treated Nd as La. DFT has Nd with its 4f shell in the core, so the edges leave out any 4f levels.", "By our own rule, a cell is partly crystallised if its cations' strongest Bragg peak is over half a perfect crystal's. Glassy ones have 0.15 to 0.4 of it, and some lie between.", "The hybrid's gaps of these glasses can miss those of real films by about 2 eV either way. Silica's is 9.9 eV against a measured 8.9 (Afanas'ev and Stesmans, 2000), and MgO's barriers on GaN are 2.3 eV for holes and 0.1 for electrons, against a measured 1.2 and 2.8 (Supardan and colleagues, 2019)."], "quench_ps": 13.8, "partly_crystallised": false, "density_g_cm3": 3.158, "optical_permittivity_zz": 2.473, "gap_ev": {"r2scan": 5.092, "hse06": 6.183, "dielectric_dependent_pbe0": 8.448, "dielectric_dependent_pbe0_with_vibrations": 8.14}, "cations": {"Nd": {"anions_around": 6.125, "median_bond_angstrom": 2.453}, "Si": {"anions_around": 4.0, "median_bond_angstrom": 1.624}}, "largest_force_left_ev_angstrom": 0.053, "structure_from_learned_potential": {"lattice_angstrom": [[12.06, 0.0, 0.0], [0.0, 12.06, 0.0], [0.0, 0.0, 12.06]], "sites_fractional": [["O", 0.0478, 0.0629, 0.0683], ["Nd", 0.2706, 0.2356, 0.6392], ["O", 0.7252, 0.3258, 0.7046], ["O", 0.1931, 0.9037, 0.6036], ["Si", 0.7704, 0.2876, 0.8247], ["O", 0.9021, 0.3155, 0.8343], ["Si", 0.0332, 0.5987, 0.0625], ["O", 0.914, 0.021, 0.8991], ["Si", 0.4168, 0.8187, 0.3549], ["O", 0.4695, 0.2935, 0.6414], ["O", 0.5068, 0.9675, 0.797], ["Si", 0.7918, 0.6937, 0.0426], ["O", 0.443, 0.2573, 0.9926], ["Si", 0.6804, 0.9201, 0.0748], ["O", 0.9441, 0.6574, 0.3611], ["O", 0.0304, 0.2958, 0.1993], ["Si", 0.601, 0.8894, 0.8535], ["Si", 0.523, 0.3083, 0.5221], ["O", 0.8527, 0.8654, 0.3677], ["Si", 0.3999, 0.5944, 0.2294], ["O", 0.8465, 0.7221, 0.5327], ["O", 0.0745, 0.1568, 0.5294], ["O", 0.288, 0.102, 0.9794], ["O", 0.7397, 0.6694, 0.7062], ["O", 0.4027, 0.6891, 0.3266], ["Si", 0.9195, 0.7684, 0.4311], ["O", 0.7223, 0.9419, 0.83], ["O", 0.2357, 0.3147, 0.0448], ["Si", 0.2848, 0.6386, 0.9972], ["O", 0.8772, 0.0537, 0.497], ["O", 0.6737, 0.8427, 0.5782], ["Si", 0.9453, 0.3844, 0.1464], ["O", 0.5316, 0.8499, 0.4154], ["O", 0.3303, 0.5334, 0.9264], ["O", 0.6524, 0.4355, 0.1219], ["O", 0.2258, 0.3493, 0.4851], ["O", 0.3145, 0.6181, 0.1296], ["Si", 0.0646, 0.8643, 0.5983], ["Si", 0.5042, 0.2047, 0.0997], ["O", 0.6489, 0.2643, 0.5108], ["O", 0.637, 0.6417, 0.5101], ["Si", 0.6092, 0.9261, 0.4948], ["Si", 0.7095, 0.3347, 0.0576], ["O", 0.3124, 0.7611, 0.9589], ["Nd", 0.0418, 0.1053, 0.2388], ["Nd", 0.0381, 0.3737, 0.5139], ["Si", 0.6467, 0.5458, 0.1967], ["O", 0.0091, 0.4623, 0.0502], ["O", 0.9235, 0.6669, 0.0281], ["O", 0.4787, 0.0725, 0.3213], ["O", 0.7468, 0.158, 0.8491], ["Nd", 0.2994, 0.9375, 0.892], ["O", 0.8377, 0.3222, 0.0957], ["O", 0.0337, 0.8284, 0.4709], ["Si", 0.7843, 0.0399, 0.9], ["Nd", 0.3073, 0.5122, 0.5094], ["O", 0.412, 0.8898, 0.2393], ["O", 0.5827, 0.7664, 0.8092], ["O", 0.7391, 0.0308, 0.0275], ["O", 0.1207, 0.9587, 0.8838], ["Nd", 0.2266, 0.3627, 0.2324], ["Si", 0.7233, 0.7178, 0.5832], ["O", 0.7044, 0.3537, 0.9234], ["Si", 0.4062, 0.1872, 0.3199], ["Si", 0.9972, 0.2364, 0.7767], ["O", 0.3595, 0.4867, 0.2969], ["O", 0.1456, 0.6168, 0.994], ["O", 0.3113, 0.4433, 0.6855], ["O", 0.6355, 0.2277, 0.0898], ["O", 0.3508, 0.0652, 0.6945], ["O", 0.7329, 0.6606, 0.9276], ["O", 0.5285, 0.4457, 0.4898], ["O", 0.1086, 0.5535, 0.5636], ["Si", 0.6427, 0.5171, 0.4608], ["Si", 0.4499, 0.982, 0.6734], ["O", 0.5853, 0.548, 0.805], ["O", 0.2555, 0.6963, 0.6099], ["O", 0.0849, 0.3166, 0.7139], ["O", 0.0636, 0.1736, 0.8756], ["O", 0.6223, 0.9385, 0.1947], ["Si", 0.0043, 0.5613, 0.2919], ["O", 0.051, 0.7523, 0.669], ["Si", 0.4995, 0.9908, 0.2159], ["Nd", 0.4562, 0.4178, 0.8073], ["O", 0.3993, 0.8569, 0.6504], ["Si", 0.6594, 0.6549, 0.8138], ["O", 0.524, 0.5947, 0.1777], ["Si", 0.1304, 0.6436, 0.6595], ["O", 0.8692, 0.0629, 0.2826], ["O", 0.8711, 0.289, 0.5337], ["O", 0.133, 0.5891, 0.7774], ["O", 0.9094, 0.4766, 0.2397], ["Si", 0.973, 0.0895, 0.5841], ["O", 0.7425, 0.4574, 0.5264], ["O", 0.4531, 0.2601, 0.2128], ["Si", 0.8221, 0.9979, 0.3883], ["O", 0.064, 0.6249, 0.1893], ["O", 0.7405, 0.6279, 0.1482], ["O", 0.3189, 0.8381, 0.4446], ["O", 0.2743, 0.1821, 0.3008], ["Si", 0.7527, 0.3284, 0.5702], ["O", 0.6899, 0.9977, 0.4168], ["O", 0.9972, 0.968, 0.6412], ["Nd", 0.1653, 0.436, 0.8672], ["O", 0.6628, 0.5209, 0.328], ["O", 0.4799, 0.0712, 0.1088], ["Si", 0.3068, 0.2312, 0.9661], ["O", 0.4394, 0.2505, 0.4337], ["O", 0.2972, 0.2811, 0.8406], ["O", 0.7729, 0.823, 0.0738], ["Si", 0.294, 0.822, 0.5756], ["O", 0.9306, 0.1539, 0.696], ["O", 0.0949, 0.4821, 0.3477], ["Si", 0.0409, 0.0504, 0.9349], ["O", 0.5809, 0.8885, 0.9874], ["O", 0.5363, 0.0081, 0.5741]]}, "structure_after_r2scan": {"lattice_angstrom": [[12.419, -0.208, 0.216], [-0.208, 11.921, 0.15], [0.216, 0.15, 11.619]], "sites_fractional": [["O", 0.0106, 0.0504, 0.0532], ["Nd", 0.2985, 0.2567, 0.6492], ["O", 0.7854, 0.3393, 0.6821], ["O", 0.2027, 0.8831, 0.5463], ["Si", 0.804, 0.2821, 0.8054], ["O", 0.9334, 0.2866, 0.8292], ["Si", 0.0277, 0.611, 0.0654], ["O", 0.9012, 0.9972, 0.866], ["Si", 0.4358, 0.7991, 0.3548], ["O", 0.4904, 0.2985, 0.6773], ["O", 0.4839, 0.9538, 0.8174], ["Si", 0.7913, 0.7102, 0.0495], ["O", 0.4381, 0.2743, 0.013], ["Si", 0.6833, 0.9304, 0.0829], ["O", 0.9188, 0.6471, 0.3702], ["O", 0.0311, 0.3041, 0.194], ["Si", 0.5842, 0.883, 0.8664], ["Si", 0.5371, 0.3171, 0.548], ["O", 0.8314, 0.8572, 0.3654], ["Si", 0.4055, 0.5869, 0.2127], ["O", 0.8383, 0.733, 0.5523], ["O", 0.0522, 0.1378, 0.4285], ["O", 0.2798, 0.1128, 0.0067], ["O", 0.7086, 0.6482, 0.7084], ["O", 0.4593, 0.6848, 0.2913], ["Si", 0.9014, 0.7654, 0.432], ["O", 0.6979, 0.9421, 0.8198], ["O", 0.2346, 0.3283, 0.0679], ["Si", 0.2781, 0.6552, 0.9917], ["O", 0.8695, 0.0314, 0.5034], ["O", 0.66, 0.8404, 0.5986], ["Si", 0.9437, 0.3858, 0.1425], ["O", 0.5272, 0.8501, 0.433], ["O", 0.3131, 0.5477, 0.9152], ["O", 0.6871, 0.4394, 0.1042], ["O", 0.2188, 0.3535, 0.4862], ["O", 0.3217, 0.6334, 0.1221], ["Si", 0.0739, 0.8624, 0.5709], ["Si", 0.5138, 0.2175, 0.1091], ["O", 0.6566, 0.2728, 0.5201], ["O", 0.6424, 0.6522, 0.4935], ["Si", 0.6002, 0.9267, 0.5147], ["Si", 0.7291, 0.3312, 0.0432], ["O", 0.309, 0.7785, 0.9467], ["Nd", 0.0015, 0.1151, 0.2287], ["Nd", 0.0395, 0.3758, 0.5344], ["Si", 0.6384, 0.5366, 0.1798], ["O", 0.0047, 0.4724, 0.0412], ["O", 0.9186, 0.6773, 0.0416], ["O", 0.4853, 0.0791, 0.3436], ["O", 0.762, 0.1526, 0.8137], ["Nd", 0.2748, 0.958, 0.9008], ["O", 0.8477, 0.3071, 0.093], ["O", 0.018, 0.8265, 0.4525], ["Si", 0.7782, 0.0328, 0.8785], ["Nd", 0.2975, 0.5276, 0.508], ["O", 0.4163, 0.8952, 0.2559], ["O", 0.5695, 0.756, 0.8277], ["O", 0.7388, 0.0389, 0.0138], ["O", 0.1014, 0.9179, 0.897], ["Nd", 0.2108, 0.3546, 0.2696], ["Si", 0.7123, 0.7182, 0.5895], ["O", 0.7448, 0.3512, 0.9054], ["Si", 0.4286, 0.2013, 0.3399], ["Si", 0.0262, 0.2179, 0.761], ["O", 0.3403, 0.4984, 0.3003], ["O", 0.1426, 0.6335, 0.9984], ["O", 0.331, 0.447, 0.6763], ["O", 0.6387, 0.2328, 0.0679], ["O", 0.3413, 0.0639, 0.7128], ["O", 0.7452, 0.6864, 0.9248], ["O", 0.5364, 0.4528, 0.509], ["O", 0.1118, 0.5602, 0.5598], ["Si", 0.6435, 0.5237, 0.4535], ["Si", 0.4365, 0.9799, 0.6891], ["O", 0.5879, 0.5387, 0.8674], ["O", 0.2507, 0.6867, 0.6453], ["O", 0.1185, 0.3121, 0.7214], ["O", 0.0755, 0.1252, 0.8426], ["O", 0.624, 0.9554, 0.2063], ["Si", 0.9851, 0.5553, 0.3], ["O", 0.0557, 0.7584, 0.662], ["Si", 0.5028, 0.0013, 0.2318], ["Nd", 0.4469, 0.4323, 0.8276], ["O", 0.386, 0.8579, 0.6512], ["Si", 0.652, 0.6521, 0.8361], ["O", 0.5125, 0.5417, 0.1461], ["Si", 0.1194, 0.641, 0.6692], ["O", 0.8381, 0.063, 0.2786], ["O", 0.8767, 0.3062, 0.4754], ["O", 0.0921, 0.5706, 0.783], ["O", 0.8975, 0.4744, 0.2346], ["Si", 0.9846, 0.0848, 0.5375], ["O", 0.7486, 0.4712, 0.5073], ["O", 0.4963, 0.2726, 0.2354], ["Si", 0.8055, 0.9901, 0.391], ["O", 0.0544, 0.6256, 0.1989], ["O", 0.7163, 0.6446, 0.1483], ["O", 0.3404, 0.7557, 0.4506], ["O", 0.3044, 0.201, 0.3127], ["Si", 0.771, 0.3404, 0.542], ["O", 0.6814, 0.0005, 0.433], ["O", 0.0365, 0.9825, 0.6116], ["Nd", 0.1587, 0.4352, 0.8896], ["O", 0.6424, 0.513, 0.3166], ["O", 0.4809, 0.0837, 0.1215], ["Si", 0.3057, 0.2434, 0.9917], ["O", 0.447, 0.2551, 0.4679], ["O", 0.2972, 0.2942, 0.8591], ["O", 0.7782, 0.84, 0.085], ["Si", 0.2962, 0.7997, 0.5759], ["O", 0.9769, 0.1792, 0.6396], ["O", 0.068, 0.4737, 0.3594], ["Si", 0.0203, 0.0157, 0.9218], ["O", 0.5833, 0.8852, 0.0058], ["O", 0.5304, 0.0111, 0.5936]]}, "run_times": ["r²SCAN and HSE06 on the channel's crystal in our DFT code (4 atoms): 11 s on 16 vCPUs (Intel Xeon).", "melt, quench and vibrations of the glass with PET-MAD, 6 runs (116 atoms): 2,160 to 2,812 s each on 4 vCPUs (AMD EPYC).", "r²SCAN relaxation of the glass in our DFT code, 6 runs (116 atoms): 204 to 504 s each on 16 vCPUs (AMD EPYC, Intel Xeon).", "levels of the glass in our DFT code, once with HSE06 and twice with dielectric-dependent PBE0, 6 runs (116 atoms): 212 to 333 s each on 16 vCPUs (AMD EPYC).", "melt and quench of the insulator on the channel with PET-MAD, 10 runs (293 atoms): 1,162 to 1,836 s each on 16 vCPUs (AMD EPYC).", "r²SCAN relaxation of the stack in our DFT code, 10 runs (383 atoms): 676 to 1,951 s each on 16 vCPUs (Intel Xeon)."]}